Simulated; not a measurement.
{"fragment": "MoO2Br2", "formula": "MoO2Br2", "covered_by": "NH*, 12 in the cell, or 10.7 a nm²", "face": "Mo(110)", "about": "Part of a network of reactions for the thermal atomic layer deposition of Mo on itself. The slab was cut from the crystal at rev-vdW-DF2's lattice (a = 3.149 Å), and is 6.7 Å thick, with its lowest 50% of atoms held. In rev-vdW-DF2's tests of this slab with Cl, CO and an adatom, a finer k-mesh than the energies' moved an energy of adsorption by up to 0.03 eV (1.5%), a wider cell (where the site was the same) by 0.02 eV (0.8%), and more held layers by 0.02 eV (0.9%), where the percentages are of those energies' mean size. ", "method": "Plane-wave PAW DFT in our DFT code. rev-vdW-DF2 made the structures and vibrations, from starts that learned potentials proposed, and r²SCAN+rVV10, optB88-vdW and RPBE are single points on those structures. optB88-vdW is close kin to rev-vdW-DF2, so their agreement shows little. RPBE has no dispersion, so it binds large fragments too weakly, to the slab and to each other. A star marks what is adsorbed. Energies are electronic, with no zero-point energy unless they say so. PET-MAD ran with D3 dispersion. The slab is Mo64, with its lowest 32 atoms held, in a cell of 1.12 nm² by 27.5 Å, with a dipole correction. Its k-mesh is 2×2 shifted for structures and 3×3 for energies, which are extrapolated from a Gaussian smearing of 0.2 eV. Each energy had a search for lower electronic states. rev-vdW-DF2's also tested for a magnet, and the other methods have spin only where it found one. In a bond or a structure the slab's atoms are marked (s) and the layer's (l), and z is from the slab's highest atom under the layer alone. Atoms count as bonded within 1.22 times the sum of their covalent radii plus 0.1 Å, and hollows of different stacking aren't told apart. Wavenumbers are with the slab held still, so by the reduced mass the stretch of a bond to one of its atoms is too low, by up to about half where that atom is much the lighter. The layer is held still too, so the stretch of a heavy atom's bond to one of its light atoms can be several times too low. The layer's copies are spectators, and whatever the equation names is added to them. Every structure has that same count, which stay whole on the slab but are arranged anew, and its energy is taken against the layer alone, as its own search arranged it, which needn't be the lowest way. What is added can squeeze the spectators into the rest of a small cell, which can cost more than on a wide face at this coverage. Only a metal atom that is added, bare or in a complex, may bond to spectators, and not if one of its ligands is their like. Any other bond to one counts as another species, and so as another step. Whether such a layer would form, or last at a process's temperature, isn't tested here.", "the_layer_alone_in_rev-vdW-DF2": {"copies_by_their_bonds": {"N to 3 Mo": 8, "N to 4 Mo": 4}}, "known_errors": ["Against 9 binding energies of H, O and small molecules on Ru, Rh and Ir, derived from measurements, the mean absolute error was 0.33 eV (29% of the mean size) in rev-vdW-DF2, 0.49 (43%) in r²SCAN+rVV10, 0.33 (29%) in optB88-vdW and 0.29 (25%) in RPBE. In rev-vdW-DF2, all of them were too strong. RPBE's error is mostly that of NH₃ and two alkanes, which it binds too weakly or not at all. In rev-vdW-DF2, 7 differences between them of over 0.2 eV (0.61 on average) were 25% off, and 100% had the right sign. So rev-vdW-DF2 missed our pass mark (0.2 eV and 25%, with differences under 50% off and 85% right in sign). Trends between faces are barely tested. No measured case had a halogen, a precursor or a large ligand, or was on Mo or a compound.", "In all 26 whole reactions that were checked against tabulated enthalpies (of metal halides, carbonyls and RuO₄), all four methods put the way from the gaseous precursor to the film too far uphill, by a mean 1.6 to 1.9 eV a molecule (47% to 57% of the mean size). Their spread doesn't show this error, and how it's shared among the steps is unknown.", "That check is of clean faces. Among spectators only two values were checked, water's binding among O on Ru and CO's barrier to burning among O on Rh (with 0.44 of a layer, against the measured 0.5), and the mean absolute error was 0.18 eV (20% of the mean size) in rev-vdW-DF2, 0.33 (37%) in r²SCAN+rVV10, 0.18 (21%) in optB88-vdW and 0.27 (30%) in RPBE. These are too few for a pass.", "A lower arrangement may exist. A fragment that is no step's reactant has seldom had such a start.", "Of 161 random states and tops on covered faces, a search twice as long from another seed found one lower by over 0.1 eV for 29 (18%), by 1.12 eV at most, and only a higher one for 25. It found one for 1 of the 2 that had none.", "In 14 random cases with no spin in the narrower cells, VASP's r²SCAN+rVV10 gave the saddles' heights over their two ends within 0.008 eV of this program's on average (1.0% of their mean size), and 0.04 eV at worst."], "search": "The learned potential PET-MAD relaxed 56 starts, and then 32 changes to the lowest. The starts brought the free molecule down onto the layer or into a hole in it, or took its poses from the clean face, so a lower form may lie behind a barrier. Some were set aside, as two spectators came within bonding distance (18 starts); it bonded to a spectator (3 starts). Another learned potential relaxed the lowest again. DFT relaxed 7 of the proposed structures. The given state is from one that was taken from the path of a step.", "reaction": "MoO2Br2(g) → MoO2Br2*", "its_energy_eV": {"covered": {"rev-vdW-DF2": -3.01, "r²SCAN+rVV10": -3.47, "optB88-vdW": -3.05, "RPBE": -1.04, "range": "2.43 eV, 92% of their mean size (0.46 eV without RPBE)", "signs": "agree"}, "clean": {"rev-vdW-DF2": -5.44, "r²SCAN+rVV10": -6.05, "optB88-vdW": -5.37, "RPBE": -3.3}}, "rise_from_the_clean_face_eV": {"rev-vdW-DF2": 2.43, "r²SCAN+rVV10": 2.57, "optB88-vdW": 2.32, "RPBE": 2.26, "range": "0.31 eV, 13% of their mean size (0.25 eV without RPBE)", "signs": "agree"}, "entrance": "PET-MAD pressed the molecule through the layer onto the slab and lifted it off in several ways, and DFT relaxed only the highest point of the lowest one or two, with the height of its centre held and springs that keep its bonds from stretching far, which can raise it. A point whose layer then moved by over 0.8 Å is passed over, so the easiest way in may be lower. It lay 4.7 Å from the slab, and at -0.88 eV against the free molecule in rev-vdW-DF2. So no clear barrier over the gas was seen, but the potential may hide one further in.", "in_rev-vdW-DF2": {"bonded": "Mo to 4 Mo; O to 1 Mo; O to 3 Mo", "bonded_on_the_clean_face": "Mo to 4 Mo; Br to 3 Mo; Br to 2 Mo; O to 2 Mo; O to 3 Mo", "bonds_to_the_slab_Å": {"Mo1–Mo(s)": [2.63, 3.06, 3.22, 3.23], "O4–Mo(s)": [2.21], "O5–Mo(s)": [2.09, 2.09, 2.13]}, "own_bonds_Å": {"Mo1–Br2": 2.55, "Mo1–Br3": 2.52, "Mo1–O4": 1.77, "Mo1–O5": 2.06}, "bader_charge_e": -1.56, "bader_charges_e": {"Mo1": 1.5, "Br2": -0.53, "Br3": -0.52, "O4": -0.93, "O5": -1.09}, "work_function_eV": {"the_layer_alone": 2.9, "with_it": 4.58}, "wavenumbers_cm-1": "30 38 47 85 91 113 156 217 233 276 295 430 492 514 760", "to_the_nearest_spectators_Å": ["Br3–H(l) 2.47", "O5–N(l) 2.70", "Mo1–N(l) 2.74"], "structure_Å": "Mo1 0.00 0.00 2.23; Br2 1.46 0.69 4.20; Br3 -0.71 -2.02 3.56; O4 -1.43 1.04 2.18; O5 1.81 -0.16 1.25; Mo(s) -1.29 -1.60 -0.02; Mo(s) -2.20 1.03 0.12; Mo(s) 1.44 -1.76 -0.04; Mo(s) 0.64 0.80 -0.19; Mo(s) 3.40 0.51 0.00; H(l) -2.19 -3.22 1.98; N(l) 2.72 -2.71 1.25; N(l) 0.91 2.35 1.18"}, "doubts": ["Some of these results are doubtful; see the notes after them."], "notes_on_the_results": {"doubts": ["On PET-MAD 97 of 112 starts of MoO2Br2* on the clean face broke up, so it may split as it lands. Its state is only the lowest that stayed whole."]}, "run_times": ["a search for a fragment's layers with the learned potential PET-MAD (100 atoms): 1,037 s on 16 vCPUs (AMD EPYC).", "anneals by molecular dynamics, and relaxations with a learned potential, and not DFT (88 atoms): 86 s on one shared H100.", "relaxations with a learned potential, and not DFT, 2 runs (88 to 93 atoms): 1 s each on one shared H100.", "rev-vdW-DF2 relaxation of a slab in our DFT code, 12 runs (88 to 93 atoms): 40 to 1,598 s each on 16 vCPUs (AMD EPYC, Intel Xeon).", "rev-vdW-DF2 single point on a slab in our DFT code, with a search for lower electronic states, 5 runs (88 to 93 atoms): 24 to 1,197 s each on 16 vCPUs (AMD EPYC, Intel Xeon).", "a search for a fragment's poses with the learned potential PET-MAD (69 atoms): 492 s on 16 vCPUs (AMD EPYC).", "a search for a fragment's poses among spectators with the learned potential PET-MAD (93 atoms): 1,159 s on 16 vCPUs (Intel Xeon).", "r²SCAN+rVV10 single point on a slab in our DFT code, with a search for lower electronic states, 3 runs (88 to 93 atoms): 205 to 2,166 s each on 16 vCPUs (AMD EPYC, Intel Xeon).", "optB88-vdW single point on a slab in our DFT code, with a search for lower electronic states, 3 runs (88 to 93 atoms): 51 to 430 s each on 16 vCPUs (AMD EPYC, Intel Xeon).", "RPBE single point on a slab in our DFT code, with a search for lower electronic states, 3 runs (88 to 93 atoms): 45 to 499 s each on 16 vCPUs (AMD EPYC, Intel Xeon).", "rev-vdW-DF2 force constants of an adsorbate by finite differences in our DFT code (93 atoms): 789 s on 16 vCPUs (AMD EPYC).", "rev-vdW-DF2 relaxation with a molecule's height held in our DFT code, with the learned potential PET-MAD choosing the steps (93 atoms): 459 s on 16 vCPUs (AMD EPYC)."]}